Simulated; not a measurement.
{"formula": "CaIrIn2Al2", "space_group": "Pmma", "property": "optical response and colour of a metal", "method": {"name": "r²SCAN", "program": "dft", "known_error": "In our tests on 21 metals, its reflectance near 633 nm missed the measured one by 4 percentage points in the median, but by 19 to 28 in copper, TiN and AuAl₂, and in an earlier test by 38 in VN."}, "notes": ["The spectrum is that of independent particles, without local fields or spin–orbit coupling. The free electrons' damping isn't calculated, but taken as 0.1 eV. The transitions between bands are smeared by 0.1 eV, and their lifetimes, which would smooth peaks and dips, are left out.", "A reflectance is a flat surface's at normal incidence, and the colour is that of its mirror reflection in daylight. They and ε are means over polarisations. The film is free-standing and has that mean ε, and the sunlight is AM1.5G. The sphere is far smaller than the wavelength, and a value for a range is a mean over photon energy.", "The lowest plasmon is taken as the first energy at which ε₁ rises through zero with an ε₂ under 2, or under 5 if that zero is sharp. The strongest peak of energy loss can lie far higher. Over 8 eV ε₁ often grazes zero, so the plasmon can be many eV wide, and another zero could have counted. Its energy hasn't been tested against measurement."], "values": {"unscreened_plasma_energy_of_free_electrons_eV": 3.67, "least_unscreened_plasma_energy_over_polarisations_eV": 2.97, "polarisation_of_plasmon_and_onset": "along b", "lowest_plasmon_eV": 13.82, "interband_onset_eV": null, "reflectance_percent": {"450 nm": 61, "550 nm": 57, "633 nm": 54, "650 nm": 53}, "permittivity_at_633_nm": {"ε1": 14, "ε2": 27}, "interband_ε2": {"0.5 eV": 30, "0.75 eV": 19, "1 eV": 16, "1.25 eV": 10, "1.5 eV": 16, "2 eV": 27, "3 eV": 18, "5 eV": 7.8}, "colour_CIELAB": {"L*": 80, "a*": 0, "b*": -4, "C*": 4}, "sunlight_absorbed_by_an_opaque_piece_percent": 47, "daylight_through_a_10_nm_film_percent": 15, "width_of_hyperbolic_range_eV": 0.0, "absorption_of_a_small_sphere_in_water_um2_per_um3": {"400 to 700 nm": 9.6, "700 to 1350 nm": 4.9}, "mean_interband_ε2_from_800_to_2500_nm": 17}, "structure": {"cell": {"a": 8.327, "b": 4.146, "c": 7.17}, "sites": [["Ca", "2e", 0.25, 0, 0.3947], ["Ir", "2e", 0.25, 0, 0.8368], ["In", "4j", 0.0501, 0.5, 0.6997], ["Al", "2a", 0, 0, 0], ["Al", "2f", 0.25, 0.5, 0.0469]], "relaxed_in": "r²SCAN", "starting_structure": "a calculated one from the Open Quantum Materials Database"}, "ground_state": {"method": "r²SCAN", "program": "dft", "energy_above_hull_meV_per_atom": 115, "magnetic_order": "none"}, "notes_on_the_results": {"notes": ["The free electrons' plasma energy is 3.67 eV (3.0 along a, 4.5 along b and 3.4 along c). The plasmon is given for light polarised along b, where the crystal conducts best. That polarisation's ε₁ first rises through zero at 1.18 eV, but with an ε₂ of 11 that is too damped to count as a plasmon. The lowest zero that is sharp, or has little loss, is the plasmon at 13.82 eV.", "Up to 8 eV, the mean ε₂ of the transitions between bands has local peaks of 30 at 0.5 eV and 29 at 2.2 eV. For light polarised along b, the ε₂ of the transitions between bands is already over 1 at 0.3 eV, the lowest energy that is looked at, so no onset is given. A clear window, in which it stays under 1 just above the plasmon, is looked for only where the plasmon lies under 5 eV.", "At 633 nm, by axis, ε is 18 + 35i along a, 18 + 15i along b and 5.5 + 31i along c. Depending on the polarisation, it reflects 58% along a, 46% along b and 58% along c, a contrast of 13 points by the unrounded values.", "Between 0.5 and 5 eV, a small sphere of it in water absorbs with its most prominent peak at 1.16 eV, where its cross-section for each volume is 6.5 μm² per μm³ and ε is −0.67 + 11i for the polarisation that absorbs most. By 5 eV that cross-section has risen further, to 68. The sphere's plasmon needs ε₁ near −3.5 and a small ε₂.", "From 2.24 eV to 2.79 eV, ε₁ is negative for one polarisation and positive for another, and that is the widest of several such stretches. But to count as hyperbolic it has to be larger in size than ε₂ in both, and no such range is 0.05 eV wide. Within that stretch it comes nearest at 2.60 eV, where ε is −6.9 + 29i along a, 6.5 + 27i along b and −2.7 + 26i along c."]}, "run_times": {"this_property": ["r²SCAN single point with independent-particle optics (12 atoms, 270 k-points, 135-point k-mesh for the optics, 151 bands, k·p interpolation between the k-points): 2.7 min on 4 vCPUs (Intel Xeon)."]}}